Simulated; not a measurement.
{"formula": "Sc2Co5Zn5", "space_group": "Pmmm", "property": "electric field gradients and quadrupole couplings", "method": {"name": "r²SCAN", "program": "dft", "known_error": "In our tests on 74 crystals, none a known magnet or with a U, 83 quadrupole couplings lay typically 10% from the measured ones, but small ones can be far off, and in four salts with nearly degenerate d orbitals Fe's Mössbauer splittings were mostly 1.6 to 3 times too large."}, "notes": ["The gradients are for atoms at rest. Vzz is the tensor's principal value of largest size. A coupling is the size of eQVzz/h, for the isotope's tabulated quadrupole moment Q (Stone, IAEA, INDC(NDS)-0833, 2021). A site's number counts its element's sites in the structure's order.", "The gradients are those of the magnetic state, whose order, uneven filling of the orbitals or slight distortion can give a site a gradient or an asymmetry that the structure's symmetry forbids. Where it makes a site's atoms differ, the largest is given. An NQR line leaves out the hyperfine field of that order, which would split it.", "The remaining notes are on the crystal's structure and ground state.", "r²SCAN puts the magnetic metals Cr, Fe and Co too low in energy beside many of their compounds, so one that has been made can seem unstable, most of all where that element is among its competing phases.", "r²SCAN can give a metal moments that are too large, or that the real one lacks, and can choose the wrong order."], "structure": {"cell": {"a": 4.081, "b": 4.843, "c": 8.596}, "sites": [["Sc", "1a", 0, 0, 0], ["Sc", "1g", 0, 0.5, 0.5], ["Co", "1d", 0.5, 0, 0.5], ["Co", "4v", 0.5, 0.2517, 0.2578], ["Zn", "1f", 0.5, 0.5, 0], ["Zn", "2q", 0, 0, 0.3302], ["Zn", "2r", 0, 0.5, 0.1771]], "relaxed_in": "r²SCAN", "starting_structure": "a calculated one from the Alexandria database"}, "values": {"sites": {"Sc1": {"Vzz_1e21_V_per_m2": -1.32, "asymmetry": 0.4, "Vzz_axis": "along c (towards a neighbouring Zn)", "isotope": "45Sc", "quadrupole_coupling_size_MHz": 7.03, "highest_NQR_line_MHz": 1.48}, "Sc2": {"Vzz_1e21_V_per_m2": -1.07, "asymmetry": 0.36, "Vzz_axis": "along c (towards a neighbouring Zn)", "isotope": "45Sc", "quadrupole_coupling_size_MHz": 5.72, "highest_NQR_line_MHz": 1.21}, "Co1": {"Vzz_1e21_V_per_m2": 4.18, "asymmetry": 0.58, "isotope": "59Co", "quadrupole_coupling_size_MHz": 42.4, "highest_NQR_line_MHz": 8.78}, "Co2": {"Vzz_1e21_V_per_m2": -1.72, "asymmetry": 0.71, "isotope": "59Co", "quadrupole_coupling_size_MHz": 17.4, "highest_NQR_line_MHz": 3.54}, "Zn1": {"Vzz_1e21_V_per_m2": -5.71, "asymmetry": 0.25, "isotope": "67Zn", "quadrupole_coupling_size_MHz": 16.8, "highest_NQR_line_MHz": 4.99}, "Zn2": {"Vzz_1e21_V_per_m2": -8.43, "asymmetry": 0.13, "isotope": "67Zn", "quadrupole_coupling_size_MHz": 24.9, "highest_NQR_line_MHz": 7.44}, "Zn3": {"Vzz_1e21_V_per_m2": -7.4, "asymmetry": 0.27, "isotope": "67Zn", "quadrupole_coupling_size_MHz": 21.8, "highest_NQR_line_MHz": 6.46}}}, "ground_state": {"method": "r²SCAN", "program": "dft", "energy_above_hull_meV_per_atom": 94, "magnetic_order": "ferromagnetic"}, "notes_on_the_results": {"notes": ["At Co1, Co2, Zn1, Zn2 and Zn3, a coarser mesh of k-points may change the gradient by up to a quarter, or by 0.04 × 10²¹ V/m² where it is small."]}, "run_times": {"this_property": ["r²SCAN single point with electric field gradients, 2 runs (12 atoms, spin-polarised): 22 s (504 k-points) and 38 s (1,100 k-points) on 16 vCPUs (AMD EPYC)."]}}